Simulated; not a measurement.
{"formula": "FeInF6", "space_group": "P-31c", "property": "orbital make-up of the electronic states", "method": {"name": "r²SCAN+U (U = 2.5 eV on Fe), with Löwdin's projections of the states", "program": "our DFT code", "known_error": "In our tests on eleven compounds of Cr to Ni, VASP's U, which acts on other orbitals than our DFT code's, gave the d states 1 to 9 points more of the valence edge, in one made the lowest empty state another band's, and moved the d states' centre up by up to 0.4 eV and the anion's p down by up to 0.6 in the five where those were compared, while another choice of orbitals often changes a share by 10 to 60% of itself."}, "notes": ["Our DFT code projects the states on free atoms' orbitals, made orthogonal by Löwdin's method, and our own script averages over energy, so counts and shares are approximate.", "A shell's centre is the mean energy of the middle 80% of its filled states, over all its element's atoms, and its marks are the means around their 10% and 90% points. Its count includes its share of the bonds, so a formally empty shell has one too.", "What a shell has below the lowest energy that is counted, as in the 2s bands of N, O and F, is left out, so its count can be short.", "Energies are from the valence-band top, and states are counted down to −12 eV, or −17 for In 5s. A shell may have gaps between its marks, so its centre is a mean and needn't be a level. Weight in a distant band can pull a mark far out, and the centre too.", "The U lowers the filled states of the shell that it acts on and raises the empty ones, so these figures depend on its size.", "The shares of the highest filled and the lowest empty state are means over any states that are degenerate with them. Those within 0.3 eV can differ, since a flatter band nearby can outweigh that state.", "The rest of the states lies in shells that aren't named, such as most elements' outer s, or in no orbital, as between the atoms. Most metals' empty p shells aren't projected on, so their neighbours' counts and shares take in part of that weight.", "These states are calculated without spin–orbit coupling, which would split In 5p.", "The remaining notes are on the crystal's structure and ground state.", "In our tests on five chlorides and bromides, the gap in r²SCAN with a U was up to 1.5 eV too narrow. We have tested no fluoride, whose gap may be several eV too narrow.", "r²SCAN+U can choose the wrong magnetic order, or give one to a crystal that really has none."], "structure": {"cell": {"a": 5.055, "c": 9.48}, "sites": [["Fe", "2c", "1/3", "2/3", 0.25], ["In", "2b", 0, 0, 0], ["F", "12i", 0.0331, 0.3484, 0.1292]], "relaxed_in": "r²SCAN+U (U = 2.5 eV on Fe)", "starting_structure": "a calculated one from the Alexandria database"}, "values": {"filled_shells": {"Fe 3d": {"electrons_per_atom": 5.5, "centre_eV": -4.83, "lower_mark_eV": -6.1, "upper_mark_eV": -1.0}, "In 5s": {"electrons_per_atom": 0.4, "centre_eV": -4.65, "lower_mark_eV": -6.0, "upper_mark_eV": -2.5}, "In 5p": {"electrons_per_atom": 0.5, "centre_eV": -2.89, "lower_mark_eV": -4.6, "upper_mark_eV": -1.5}, "F 2p": {"electrons_per_atom": 5.7, "centre_eV": -1.84, "lower_mark_eV": -4.2, "upper_mark_eV": -0.7}}, "shares_within_0.3_eV_of_the_valence_band_top_percent": {"F 2p": 74, "Fe 3d": 23, "In 5p": 1, "the rest": 3}, "shares_within_0.3_eV_of_the_conduction_band_bottom_percent": {"Fe 3d": 92, "F 2p": 7}, "shares_of_the_highest_filled_state_percent": {"F 2p": 73, "Fe 3d": 23, "In 5p": 1, "the rest": 3}, "shares_of_the_lowest_empty_state_percent": {"Fe 3d": 92, "F 2p": 6, "In 5s": 1}}, "ground_state": {"method": "r²SCAN+U", "program": "our DFT code", "energy_above_hull_meV_per_atom": 13, "magnetic_order": "antiferromagnetic"}, "run_times": {"this_property": ["Our DFT code, r²SCAN+U single point with density of states (16 atoms, 108 k-points, 1,014-point k-mesh for the density of states, spin-polarised): 51 s on 16 vCPUs (AMD EPYC)."]}}